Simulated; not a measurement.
{"formula": "BaAg6Ge2", "space_group": "P4/mmm", "property": "orbital make-up of the electronic states", "method": {"name": "r²SCAN, with Löwdin's projections of the states", "program": "our DFT code", "known_error": "In our tests on 61 crystals, our DFT code and VASP agreed within 0.05 eV on a centre and 1 point on a share nine times in ten, but another choice of orbitals often changes a share by 10 to 60% of itself, and typically moves a centre by 0.1 eV, or by 0.3 for an early metal's d and 0.7 for a metal's p."}, "notes": ["Our DFT code projects the states on free atoms' orbitals, made orthogonal by Löwdin's method, and our own script averages over energy, so counts and shares are approximate.", "A shell's centre is the mean energy of the middle 80% of its filled states, over all its element's atoms, and its marks are the means around their 10% and 90% points. Its count includes its share of the bonds, so a formally empty shell has one too.", "Energies are from the Fermi level, and states are counted down to −12 eV, or −17 for Ba 5p, Ge 4s and Ge 4p. A shell may have gaps between its marks, so its centre is a mean and needn't be a level. Weight in a distant band can pull a mark far out, and the centre too.", "Densities of states are of both spins, and are converged to about 5%, except beside narrow peaks and in dips. Those at the Fermi level are averaged over about 0.1 eV, so beside a steep edge they take in its tail.", "The rest of the states lies in shells that aren't named, such as most elements' outer s, or in no orbital, as between the atoms. Most metals' empty p shells aren't projected on, so their neighbours' counts and shares take in part of that weight.", "The empty d shell of Ba is projected on for the shares, and not for the counts.", "The d shell of Ba is wide enough to take in part of the neighbours' states, so its weight at the Fermi level can be too high.", "These states are calculated without spin–orbit coupling, which would split Ba 5p."], "structure": {"cell": {"a": 4.594, "c": 8.768}, "sites": [["Ba", "1a", 0, 0, 0], ["Ag", "1b", 0, 0, 0.5], ["Ag", "1d", 0.5, 0.5, 0.5], ["Ag", "4i", 0, 0.5, 0.3069], ["Ge", "2h", 0.5, 0.5, 0.1472]], "relaxed_in": "r²SCAN", "starting_structure": "a calculated one from the Alexandria database"}, "values": {"filled_shells": {"Ba 5p": {"electrons_per_atom": 6.0, "centre_eV": -13.46, "lower_mark_eV": -13.6, "upper_mark_eV": -12.5}, "Ag 4d": {"electrons_per_atom": 9.9, "centre_eV": -4.81, "lower_mark_eV": -5.9, "upper_mark_eV": -3.6}, "Ge 4s": {"electrons_per_atom": 1.6, "centre_eV": -8.45, "lower_mark_eV": -10.0, "upper_mark_eV": -3.0}, "Ge 4p": {"electrons_per_atom": 3.4, "centre_eV": -2.58, "lower_mark_eV": -6.5, "upper_mark_eV": -0.6}}, "states_at_the_fermi_level_per_eV_per_atom": 0.3, "mean_states_per_eV_per_atom_in_ranges_from_the_fermi_level": {"−1.5 to 0 eV": 0.38, "−0.3 to 0 eV": 0.28, "0 to 0.3 eV": 0.3, "0 to 1.5 eV": 0.29}, "shares_at_the_fermi_level_percent": {"Ge 4p": 35, "Ba 5d": 13, "Ag 4d": 11, "Ge 4s": 5, "the rest": 36}, "states_at_the_fermi_level_per_eV_per_atom_of_its_element": {"Ba 5d": 0.36, "Ag 4d": 0.051, "Ge 4s": 0.064, "Ge 4p": 0.47}}, "ground_state": {"method": "r²SCAN", "program": "our DFT code", "energy_above_hull_meV_per_atom": 41, "magnetic_order": "none"}, "notes_on_the_results": {"notes": ["Within 1.5 eV of the Fermi level the density of states, per eV and atom and averaged over about 0.1 eV, is highest (0.51) at −1.15 eV. Within 1.5 eV of the Fermi level it is lowest (0.25) at +0.50 eV."]}, "run_times": {"this_property": ["Our DFT code, r²SCAN single point with density of states, 2 runs (9 atoms, 256 k-points, 1,568-point k-mesh for the density of states): 13 to 18 s each on 16 vCPUs.", "Of these, the runs added for the analysis of the shells (methods run: r²SCAN) used 3.5 vCPU-minutes.", "Of these, the runs added for the analysis of the Fermi level (methods run: r²SCAN) used 4.8 vCPU-minutes.", "A calculation may also rest on runs that weren't added for it."]}}